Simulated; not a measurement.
{"formula": "Tl2HfSe3", "space_group": "P2_1/m", "property": "lattice thermal conductivity", "of": {"temperature_K": 600}, "method": {"name": "the phonons' Boltzmann equation with three-phonon, four-phonon and isotope scattering, and wave-like tunnelling between branches, on forces from r²SCAN+rVV10", "program": "The DFT code, phono3py 4.13 and FourPhonon 1.3, with our own scripts for the force constants", "known_error": "In our tests near 300 K, some in PBEsol, crystals that were too anharmonic for this method or had imaginary modes came out at 0.3 to 4 times the measured value."}, "notes": ["An element's sites are numbered in the order in which the structure lists them.", "Wavevectors q are in the reciprocal axes of the conventional cell.", "The vibrations are calculated without spin–orbit coupling, which can shift them with such heavy atoms.", "The remaining notes are on the crystal's structure and ground state.", "Without spin–orbit coupling, a narrow gap in r²SCAN+rVV10 of a compound of Sb, Te, Hg or Tl can be too wide as well as too narrow.", "With spin–orbit coupling a gap in r²SCAN+rVV10 is usually too narrow, so it needn't be nearer the real one than the gap without."], "caution": "Some of these results are doubtful; see the notes after them.", "structure": {"cell": {"a": 8.146, "b": 3.882, "c": 10.623, "beta": 97.39}, "sites": [["Tl", "2e", 0.0639, 0.25, 0.1587], ["Tl", "2e", 0.7504, 0.25, 0.5038], ["Hf", "2e", 0.4101, 0.25, 0.8345], ["Se", "2e", 0.1307, 0.25, 0.69], ["Se", "2e", 0.4526, 0.25, 0.2891], ["Se", "2e", 0.6913, 0.25, 0.0139]], "relaxed_in": "r²SCAN+rVV10", "starting_structure": "a measured one from the Crystallography Open Database"}, "values": {"conductivity_W_per_m_K": null}, "ground_state": {"method": "r²SCAN+rVV10", "program": "dft", "energy_above_hull_meV_per_atom": 0, "magnetic_order": "none"}, "notes_on_the_results": {"notes": ["The conductivity isn't settled, since in displacements as large as thermal motion's at 600 K the cubic forces are 30.6% of the harmonic ones, and we trust force constants of the lattice at rest only up to 30%. The fitted force constants give no imaginary phonon.", "Its phonons' widths are on average 8.9% of their frequencies, where we trust this perturbation theory only up to 8%. The solution itself came to 0.41 W/(m K), as a mean over directions. That and the figures below may be far off, and count as no values. In our tests, crystals that were too anharmonic mostly came out at 0.4 to 0.9 times their measured conductivities, but CuI at 4 times. The force constants were fitted to the forces in 118 randomly displaced supercells, with Born charges found by perturbation theory with r²SCAN.", "By direction, the solution came to 0.32 W/(m K) along a, 0.62 along b and 0.29 along c, and its principal values are 0.28, 0.33 and 0.62. The lowest lies 25° from c.", "The heat capacity is 1.48 MJ/(m³ K). In displacements as large as classical thermal motion's, the cubic forces are 31% of the harmonic ones. The strongest bonds set that figure, which says little of a loosely held atom. Over all the modes, most of which carry little heat, the phonons' widths are on average 8.9% of their frequencies. Four-phonon collisions make 21% of the scattering of those that carry the heat.", "Half of the heat is carried by phonons below 22 cm⁻¹, and nine tenths below 122, in a spectrum that reaches 216. Half is carried by free paths of over 5.2 nm, in modes that hold 1.1% of the heat capacity. Half is carried by phonons that are faster than 1.4 km/s, and half by those that live longer than 4.1 ps. These medians follow whichever modes still carry the heat, so more scattering can raise them. Those figures are of the mean over directions. In the worst one, half of the heat is carried by modes that hold 0.24% of the heat capacity, and the carriers' velocities have a median component that way of 1.1 km/s, and their lifetimes a median of 5.9 ps. In the best, those are 1.7%, 1.2 km/s and 2.5 ps.", "By frequency, in steps of 20 cm⁻¹ from zero, the shares of the heat are 47, 23, 8, 5, 5, 3, 2, 3 and 3%, with 3% above 180. By branch, counted from the lowest at each wavevector, the first 6 carry 24, 21, 19, 2, 2 and 1%, and the other 30 together 31%.", "These are the 8 modes with the largest shares of the heat on this mesh of 833 wavevectors, each with its number of equivalent wavevectors, its frequency, speed and lifetime, and their joint share: branch 3 at q = (0, 1/17, 0), ×2, 15 cm⁻¹, 2.8 km/s, 25 ps, 4.0%; branch 3 at q = (0, 0, 1/7), ×2, 10 cm⁻¹, 2.3 km/s, 25 ps, 2.4%; branch 2 at q = (0, 1/17, 1/7), ×4, 11 cm⁻¹, 2.1 km/s, 15 ps, 2.2%; branch 3 at q = (0, 1/17, 1/7), ×4, 19 cm⁻¹, 2.6 km/s, 8.1 ps, 1.9%; branch 1 at q = (1/7, 1/17, 0), ×4, 11 cm⁻¹, 1.5 km/s, 21 ps, 1.8%; branch 3 at q = (1/7, 0, 0), ×2, 16 cm⁻¹, 2.8 km/s, 8.3 ps, 1.6%; branch 1 at q = (0, 1/17, 1/7), ×4, 9 cm⁻¹, 1.4 km/s, 22 ps, 1.6%; branch 2 at q = (1/7, 1/17, 1/7), ×4, 16 cm⁻¹, 2.2 km/s, 9.9 ps, 1.5%. The modes nearest Γ also stand for the longer waves that the mesh misses, so their shares, and those of the lowest frequencies, depend on the mesh. The four-phonon rates are sampled at random, so the lifetime and share of a mode that is scattered mostly that way can be far off.", "It would be 21% higher without four-phonon scattering, the same with one isotope of each element, and 1% lower by relaxation times, which treat every collision as resisting the flow. Tunnelling between modes gives 36% of it, or 0.15 W/(m K), which is left out of the shares of the heat above. Our own correction for the longest sound waves, which phono3py's mesh samples poorly, gives 7% of the conductivity. In grains of 100 nm, whose walls scatter every phonon, it is 0.38 W/(m K), or 93% as much. That includes 0.15 W/(m K) of tunnelling, which was calculated again with the walls' scattering added to the modes' widths. Of the heat in those grains, tunnelling aside, half is carried below 24 cm⁻¹ and nine tenths below 134, and the lowest three branches carry 59%. With tunnelling, the conductivity within such a grain is 0.30 W/(m K) along a, 0.57 along b and 0.27 along c. Tunnelling isn't calculated again for the mean values without four-phonon scattering and with one isotope of each element, but is held at 0.15 W/(m K).", "By the fitted force constants, the lowest optical mode at Γ is 29 cm⁻¹, moving the atoms mostly along b, with 92% of its kinetic energy on Tl (47% on Tl2 and 44% on Tl1); and the lowest mode of the waves that double the cell, at q = (1/2, 0, 0), is 18 cm⁻¹, moving the atoms mostly along b, with 51% of its kinetic energy on Tl (39% on Tl2 and 11% on Tl1), 27% on Se (10% on Se1) and 22% on Hf. Under 40 cm⁻¹ the fit can be off by tens of cm⁻¹, and can hide a weak instability. A mode can be low because its atoms are heavy, so these shares needn't show which atom is held most loosely.", "At 600 K its phonons are strongly damped. Heat then also shifts their frequencies, which is left out, and can change the value by a third or more.", "A separate calculation of its harmonic spectrum, by frozen waves, found no imaginary mode at its own wavevectors."]}, "run_times": {"this_property": ["Drawing of randomly displaced supercells: 1 s on 4 vCPUs (Intel Xeon).", "r²SCAN+rVV10 single point, 122 runs: from 10 s (36 atoms, 2×2×2 k-mesh) to 85 s (60 atoms, 2×2×2 k-mesh) on 16 vCPUs, summing to 44 min.", "r²SCAN DFPT permittivity and Born charges with their ground state (12 atoms, 120 k-points, further k-points of its own for the field's response): 9 s on one H100 GPU.", "phono3py and FourPhonon, phonon Boltzmann transport with three-phonon scattering and randomly sampled four-phonon processes, after a fit of force constants to given forces (12 atoms, 833 three-phonon q-points): 7.5 min on 16 vCPUs (AMD EPYC).", "Together these used 14 vCPU-hours and 9 s of an H100."]}}